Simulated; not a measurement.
{"fragment": "SiH3", "formula": "SiH3", "covered_by": "CH3*, 8 in the cell, or 8.2 a nm²", "face": "CsCl-type RuSi(110)", "about": "Part of a network of reactions for the thermal atomic layer deposition of RuSi on itself. The slab was cut from the crystal at rev-vdW-DF2's lattice (a = 2.931 Å), and is 6.3 Å thick, with its lowest 50% of atoms held and Ru and Si outermost. In rev-vdW-DF2 it had the lowest surface energy of 8 endings of 5 low-index faces that aren't polar, each in its smallest cell, at chemical potentials midway between those of the film's equilibria with its two neighbouring solids. In rev-vdW-DF2's tests of this slab with Cl, CO and an adatom, a finer k-mesh than the energies' moved an energy of adsorption by up to 0.03 eV (1.5%), a wider cell (where the site was the same) by 0.02 eV (1.1%), and more held layers by 0.04 eV (2.2%), where the percentages are of those energies' mean size. The film is taken to be this form of the crystal, though it may grow in another, or be amorphous.", "method": "Plane-wave PAW DFT in our DFT code. rev-vdW-DF2 made the structures and vibrations, from starts that learned potentials proposed, and r²SCAN+rVV10, optB88-vdW and RPBE are single points on those structures. optB88-vdW is close kin to rev-vdW-DF2, so their agreement shows little. RPBE has no dispersion, so it binds large fragments too weakly, to the slab and to each other. A star marks what is adsorbed. Energies are electronic, with no zero-point energy unless they say so. PET-MAD ran with D3 dispersion. The slab is Ru32Si32, with its lowest 32 atoms held, in a cell of 0.97 nm² by 22.5 Å, with a dipole correction. Its k-mesh is 2×2 shifted for structures and 3×3 for energies, which are extrapolated from a Gaussian smearing of 0.2 eV. Each energy had a search for lower electronic states. rev-vdW-DF2's also tested for a magnet, and the other methods have spin only where it found one. In a bond or a structure the slab's atoms are marked (s) and the layer's (l), and z is from the slab's highest atom under the layer alone. Atoms count as bonded within 1.22 times the sum of their covalent radii plus 0.1 Å, and hollows of different stacking aren't told apart. Wavenumbers are with the slab held still, so by the reduced mass the stretch of a bond to one of its atoms is too low, by up to about half where that atom is much the lighter. The layer is held still too, so the stretch of a heavy atom's bond to one of its light atoms can be several times too low. The layer's copies are spectators, and whatever the equation names is added to them. Every structure has that same count, which stay whole on the slab but are arranged anew, and its energy is taken against the layer alone, as its own search arranged it, which needn't be the lowest way. What is added can squeeze the spectators into the rest of a small cell, which can cost more than on a wide face at this coverage. Only a metal atom that is added, bare or in a complex, may bond to spectators, and not if one of its ligands is their like. Any other bond to one counts as another species, and so as another step. Whether such a layer would form, or last at a process's temperature, isn't tested here.", "the_layer_alone_in_rev-vdW-DF2": {"copies_by_their_bonds": {"C to 1 Ru": 4, "C to 1 Si": 4}, "it_rebuilds_the_face": "It moves atoms of the slab by up to about 0.8 Å."}, "known_errors": ["Against 9 binding energies of H, O and small molecules on Ru, Rh and Ir, derived from measurements, the mean absolute error was 0.33 eV (29% of the mean size) in rev-vdW-DF2, 0.49 (43%) in r²SCAN+rVV10, 0.33 (29%) in optB88-vdW and 0.29 (25%) in RPBE. In rev-vdW-DF2, all of them were too strong. RPBE's error is mostly that of NH₃ and two alkanes, which it binds too weakly or not at all. In rev-vdW-DF2, 7 differences between them of over 0.2 eV (0.61 on average) were 25% off, and 100% had the right sign. So rev-vdW-DF2 missed our pass mark (0.2 eV and 25%, with differences under 50% off and 85% right in sign). Trends between faces are barely tested. No measured case had a halogen, a precursor or a large ligand, or was on Mo or a compound.", "That check is of clean faces. Among spectators only two values were checked, water's binding among O on Ru and CO's barrier to burning among O on Rh (with 0.44 of a layer, against the measured 0.5), and the mean absolute error was 0.18 eV (20% of the mean size) in rev-vdW-DF2, 0.33 (37%) in r²SCAN+rVV10, 0.18 (21%) in optB88-vdW and 0.27 (30%) in RPBE. These are too few for a pass.", "A lower arrangement may exist. A fragment that is no step's reactant has seldom had such a start.", "Of 161 random states and tops on covered faces, a search twice as long from another seed found one lower by over 0.1 eV for 29 (18%), by 1.12 eV at most, and only a higher one for 25. It found one for 1 of the 2 that had none.", "In 14 random cases with no spin in the narrower cells, VASP's r²SCAN+rVV10 gave the saddles' heights over their two ends within 0.008 eV of this program's on average (1.0% of their mean size), and 0.04 eV at worst."], "search": "The learned potential PET-MAD relaxed 128 starts, and then 64 changes to the lowest. Some were set aside, as a spectator rose out of contact with the slab (18 starts); it bonded to a spectator (11 starts); it broke up (3 starts); a spectator broke up (3 starts); two spectators came within bonding distance (1 start). Another learned potential relaxed the lowest again. DFT relaxed 5 of the proposed structures.", "reaction": "SiH4(g) → SiH3* + 0.5 H2(g)", "its_energy_eV": {"covered": {"rev-vdW-DF2": -0.33, "r²SCAN+rVV10": -0.42, "optB88-vdW": -0.42, "RPBE": 0.5, "range": "0.92 eV, 220% of their mean size (0.09 eV without RPBE)", "signs": "differ, but only by RPBE's"}, "clean": {"rev-vdW-DF2": -1.34, "r²SCAN+rVV10": -1.46, "optB88-vdW": -1.2, "RPBE": -0.82}}, "rise_from_the_clean_face_eV": {"rev-vdW-DF2": 1.0, "r²SCAN+rVV10": 1.04, "optB88-vdW": 0.78, "RPBE": 1.31, "range": "0.53 eV, 51% of their mean size (0.26 eV without RPBE)", "signs": "agree"}, "in_rev-vdW-DF2": {"bonded": "Si to 2 Ru and 1 Si; H to 1 Ru", "bonded_on_the_clean_face": "Si to 2 Ru; H to 1 Ru", "bonds_to_the_slab_Å": {"Si1–Ru(s)": [2.39, 2.52], "Si1–Si(s)": [2.9], "H2–Ru(s)": [1.7]}, "own_bonds_Å": {"Si1–H2": 1.71, "Si1–H3": 1.5, "Si1–H4": 1.5}, "bader_charge_e": 0.06, "bader_charges_e": {"Si1": 1.79, "H2": -0.44, "H3": -0.64, "H4": -0.65}, "work_function_eV": {"the_layer_alone": 4.51, "with_it": 4.47}, "wavenumbers_cm-1": "151 222 309 487 530 671 702 970 1168 1679 2073 2116", "to_the_nearest_spectators_Å": ["H4–H(l) 1.84", "H3–H(l) 2.30", "H2–H(l) 2.30"], "structure_Å": "Si1 0.00 0.00 1.16; H2 -0.97 -1.38 0.89; H3 -0.85 0.65 2.21; H4 0.90 -0.84 2.03; Si(s) 1.67 -1.14 -0.91; Ru(s) 0.69 1.11 -0.84; Ru(s) -1.19 -1.09 -0.77; H(l) 2.69 -1.18 1.75; H(l) -2.95 1.44 1.67; H(l) 0.17 -3.23 1.66"}, "notes_on_the_results": {"doubts": ["SiH3*, with the layer, moves an atom of the slab by about 0.92 Å, so it doesn't simply lie on the face as that was cut."]}, "run_times": ["a search for a fragment's layers with the learned potential PET-MAD (120 atoms): 3,605 s on 16 vCPUs (AMD EPYC).", "anneals by molecular dynamics, and relaxations with a learned potential, and not DFT (96 atoms): 115 s on one shared H100.", "relaxations with a learned potential, and not DFT, 2 runs (96 to 100 atoms): 1 to 2 s each on one shared H100.", "rev-vdW-DF2 relaxation of a slab in our DFT code, 10 runs (96 to 100 atoms): 44 to 238 s each on 16 vCPUs (AMD EPYC, Intel Xeon).", "rev-vdW-DF2 single point on a slab in our DFT code, with a search for lower electronic states, 3 runs (96 to 100 atoms): 24 to 320 s each on 16 vCPUs (AMD EPYC, Intel Xeon).", "a search for a fragment's poses with the learned potential PET-MAD (68 atoms): 108 s on 16 vCPUs (AMD EPYC).", "a search for a fragment's poses among spectators with the learned potential PET-MAD (100 atoms): 1,236 s on 16 vCPUs (Intel Xeon).", "r²SCAN+rVV10 single point on a slab in our DFT code, with a search for lower electronic states, 2 runs (96 to 100 atoms): 106 to 114 s each on 16 vCPUs (AMD EPYC).", "optB88-vdW single point on a slab in our DFT code, with a search for lower electronic states, 2 runs (96 to 100 atoms): 43 to 98 s each on 16 vCPUs (AMD EPYC, Intel Xeon).", "RPBE single point on a slab in our DFT code, with a search for lower electronic states, 2 runs (96 to 100 atoms): 34 to 119 s each on 16 vCPUs (AMD EPYC, Intel Xeon).", "rev-vdW-DF2 force constants of an adsorbate by finite differences in our DFT code (100 atoms): 194 s on 16 vCPUs (AMD EPYC)."]}